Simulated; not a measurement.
{"material": "amorphous SiO₂/largely crystalline HfO₂ with an oxide layer of 50% Sm and 50% V", "family": "dipole layers between amorphous silica and largely crystalline hafnia", "design": {"dopant": "Sm", "codopant": "V", "share": 50}, "added_cations_1e14_per_cm2": {"Sm": 3.63, "V": 3.63}, "method": "Learned potentials made this structure. NEP89 quenched the two films, and PET-MAD relaxed them, and then, with every mass set to 25 u, melted the middle of the stack at 5000 K, held it at 3200 K for 4.5 ps, cooled it to 1400 K in 9 ps and then to 100 K, and relaxed it. r²SCAN in our DFT code at 500 eV (PAW, Γ point, dipole correction) then relaxed it for up to 12 steps, towards 0.12 eV/Å. Atoms tagged 0 stayed where the potentials put them, and those tagged 2 moved as one body. The undoped stacks' and crystalline oxides' values were calculated beforehand in our DFT code, with the same PAW files. A threshold shift is the vacuum step of a blank, which is the same stack with a layer of HfO₂, less this stack's. The learned potential is poor for open 4f shells, so it melted Y in place of Sm, and only the DFT relaxation tells the two apart. There Sm is trivalent, with its 4f electrons held in the core, so their levels are left out of the gap.", "check_against_measurements": "This method missed its check: for six elements, differences between mean shifts were 0.32 V off, where 0.25 was allowed and predicting no change gives 0.44. That supports a large change's direction, and not its size. The other quantities are unchecked. No measured shift was compared for Sm. No measured shift was compared for V.", "limits": "There is no silicon channel, gate metal or fixed charge, and the layer was put at the interface by hand. The potentials have no explicit long-range electrostatics. PET-MAD's energies favour large dipoles more than r²SCAN's do, so it probably exaggerates differences between layers. The slab's free faces can set its gap. The melt's height is fixed by an assumed volume for each oxide, which the added thickness mostly repeats.", "note": "This is one small glass. Its step scatters from glass to glass by 0.6 to 1.2 V, depending on the layer, so only the mean of many is a prediction. A state's shares are as our DFT code divides it among the atoms, and another division would give other shares.", "caution": "Some of these results are doubtful; see the notes after them.", "zero_of_the_shifts": "The blank only adds HfO₂ to HfO₂, which should shift nothing, yet its vacuum step lies 0.26 ± 0.05 V from that of the stack with no layer, for an unknown cause. So the zero of these shifts is unsure by about that much, and those from the blank were mostly more negative than the measured ones. This layer's mean shift is negative from the blank and positive from the stack with no layer, so the calculation doesn't show which way it moves a threshold.", "threshold_shift_of_all_cells_V": {"mean": -0.241, "standard_error": 0.066, "cells": 127, "mean_from_the_stack_with_no_layer": 0.026}, "r2SCAN": {"vacuum_step_hafnia_less_silica_eV": -1.014, "slab_gap_eV": 2.466, "highest_filled_state_shares": {"O": 0.96, "Si": 0.0, "Hf": 0.04, "Sm": 0.0, "V": 0.0}, "lowest_empty_state_shares": {"O": 0.27, "Si": 0.01, "Hf": 0.03, "Sm": 0.01, "V": 0.68}, "threshold_shift_V": -0.811, "largest_force_left_eV_per_angstrom": 0.271, "dopants": {"Sm": {"effective_coordination_number": 6.35, "oxygen_bond_angstrom": 2.36, "share_of_its_oxygens_on_Si": 0.5, "share_of_its_oxygens_on_Hf": 0.41}, "V": {"effective_coordination_number": 3.72, "oxygen_bond_angstrom": 1.702, "share_of_its_oxygens_on_Si": 0.27, "share_of_its_oxygens_on_Hf": 0.27}}, "Si_O_Si_bridges": 40, "oxygens_on_one_Si": 16, "O_O_bonds": 0}, "structure_from_the_learned_potentials": {"cell_angstrom": [10.5, 10.5, 30.0], "elements": "O Si O O O O O O Si Si O O O Si O O O Si O O Si O O O Si Si O Si Si Si Si O O O O O O Si Si O Si O Si O O O O O Si Si O O O Si O O O Si O O Si O Si O O Si Si O O O O O Hf O O O Hf O O O O O O O O O Hf O Hf O O O O O O O Hf O O O O O Hf O Hf O O O Hf O Hf Hf Hf O O O Hf O Hf Hf O O O Hf Hf O Hf O Hf O O Hf O O O Hf O Hf Hf Hf O Hf O O O Sm O V O O O O O O Sm Sm O O V O Sm V V O O O O O", "tags": "110000110001111101010001101100011000100010010101110001001001010101101000212111222211222212122122111221111212222212121111211221222122111112122111111111111111111111111111", "positions_angstrom": [[9.156, 4.21, 15.094], [0.719, 1.217, 9.452], [7.84, 9.416, 5.852], [8.157, 5.403, 7.642], [1.144, 0.239, 6.099], [3.814, 4.537, 5.84], [6.554, 9.041, 10.724], [6.798, 0.869, 9.889], [5.002, 1.686, 6.375], [2.759, 5.348, 6.802], [5.724, 2.92, 5.629], [5.548, 1.391, 12.679], [4.328, 10.378, 9.918], [4.761, 2.53, 11.815], [5.049, 5.69, 10.253], [5.09, 6.526, 12.798], [7.448, 3.324, 9.15], [8.679, 5.229, 11.458], [1.737, 1.59, 8.221], [0.259, 2.44, 10.418], [8.158, 5.497, 6.014], [0.932, 2.723, 5.901], [3.029, 6.828, 6.221], [9.166, 5.179, 9.92], [9.881, 8.055, 11.936], [9.995, 9.21, 8.905], [9.816, 8.587, 10.395], [6.956, 0.531, 16.249], [6.322, 9.556, 6.419], [4.019, 7.942, 6.837], [8.679, 4.283, 8.692], [4.797, 4.029, 12.445], [9.104, 3.82, 12.06], [1.177, 5.092, 6.701], [6.14, 9.698, 8.036], [0.122, 8.522, 5.856], [9.069, 9.007, 12.959], [4.744, 5.787, 8.699], [5.435, 4.437, 6.083], [9.903, 0.354, 8.954], [5.498, 5.34, 11.762], [5.652, 0.36, 5.758], [0.051, 3.935, 6.479], [7.097, 5.304, 11.709], [9.838, 3.474, 7.874], [5.297, 2.894, 10.335], [8.956, 8.503, 7.892], [1.652, 0.218, 10.361], [10.005, 2.485, 11.881], [6.263, 2.262, 9.24], [4.578, 7.365, 8.273], [5.369, 8.294, 6.005], [9.338, 4.465, 5.525], [3.15, 0.372, 10.918], [8.583, 6.984, 5.614], [2.973, 9.179, 6.746], [7.567, 6.867, 14.316], [1.333, 9.26, 6.703], [5.412, 1.902, 7.92], [3.211, 9.955, 12.282], [9.041, 8.372, 6.27], [3.297, 1.888, 11.496], [1.845, 1.586, 6.602], [9.38, 6.523, 12.098], [5.596, 4.886, 7.646], [0.097, 7.709, 17.22], [5.917, 9.962, 9.616], [3.397, 1.702, 6.192], [9.134, 1.188, 12.081], [3.217, 5.222, 8.385], [0.969, 8.95, 8.26], [6.674, 5.241, 5.385], [6.501, 7.743, 24.189], [1.114, 2.652, 20.201], [10.457, 6.004, 24.562], [6.471, 2.726, 20.163], [0.986, 7.508, 20.354], [9.162, 2.443, 20.961], [2.399, 9.501, 24.609], [5.204, 9.492, 24.559], [2.718, 4.245, 22.785], [10.498, 4.256, 22.599], [2.904, 7.945, 20.09], [1.158, 5.612, 20.155], [2.4, 5.995, 24.603], [7.974, 0.746, 22.798], [6.5, 0.744, 24.185], [7.646, 9.497, 24.615], [10.276, 4.205, 20.49], [0.004, 0.747, 22.602], [3.085, 8.518, 14.354], [10.45, 2.508, 24.553], [2.723, 0.746, 22.794], [9.659, 7.798, 19.46], [5.254, 7.737, 22.6], [7.976, 7.75, 22.804], [2.838, 9.414, 18.606], [4.073, 5.949, 21.045], [1.352, 9.946, 19.871], [5.247, 4.242, 22.593], [2.394, 2.5, 24.604], [9.256, 9.84, 20.949], [5.322, 0.853, 20.445], [7.086, 8.155, 19.108], [0.124, 0.876, 20.536], [0.006, 7.762, 22.609], [9.955, 9.199, 17.329], [7.97, 4.252, 22.792], [3.838, 5.994, 23.076], [7.641, 2.497, 24.604], [9.088, 6.0, 23.088], [1.25, 4.249, 24.182], [6.174, 8.275, 17.185], [5.253, 0.739, 22.598], [3.916, 0.662, 18.966], [5.203, 5.988, 24.554], [4.964, 7.596, 20.344], [9.084, 5.832, 20.978], [8.638, 9.565, 19.027], [8.81, 6.06, 15.728], [5.199, 2.495, 24.551], [6.059, 9.057, 13.49], [2.997, 1.431, 14.914], [1.256, 7.75, 24.192], [1.25, 0.749, 24.187], [8.807, 4.192, 18.946], [3.839, 9.496, 23.081], [7.646, 5.993, 24.613], [9.083, 2.501, 23.079], [4.593, 8.28, 18.335], [10.456, 9.508, 24.573], [3.834, 2.496, 23.074], [1.265, 3.912, 15.395], [4.065, 2.493, 20.974], [1.886, 2.076, 17.264], [8.249, 6.29, 19.154], [7.337, 6.545, 17.06], [6.496, 4.244, 24.181], [7.976, 2.27, 18.963], [9.092, 9.5, 23.093], [2.724, 7.748, 22.797], [5.261, 4.342, 20.435], [9.53, 0.957, 18.805], [6.408, 5.95, 19.982], [2.218, 10.027, 16.728], [9.539, 9.815, 15.092], [1.019, 10.096, 14.124], [5.995, 7.443, 13.982], [7.22, 1.858, 17.117], [4.293, 4.228, 18.796], [10.251, 7.542, 15.539], [0.539, 2.742, 13.138], [0.01, 1.466, 15.55], [1.47, 7.741, 18.065], [7.425, 10.473, 12.213], [2.932, 2.698, 19.031], [7.646, 0.491, 14.772], [7.042, 0.369, 19.505], [1.795, 1.028, 16.013], [5.277, 7.493, 15.502], [4.509, 0.031, 14.222], [0.04, 3.136, 14.787], [1.996, 9.048, 13.269], [0.975, 7.946, 12.374], [4.67, 9.511, 20.967], [5.46, 10.347, 16.191], [9.808, 6.266, 17.53], [7.649, 9.703, 16.994]]}, "structure_after_r2SCAN": {"cell_angstrom": [10.5, 10.5, 30.0], "elements": "O Si O O O O O O Si Si O O O Si O O O Si O O Si O O O Si Si O Si Si Si Si O O O O O O Si Si O Si O Si O O O O O Si Si O O O Si O O O Si O O Si O Si O O Si Si O O O O O Hf O O O Hf O O O O O O O O O Hf O Hf O O O O O O O Hf O O O O O Hf O Hf O O O Hf O Hf Hf Hf O O O Hf O Hf Hf O O O Hf Hf O Hf O Hf O O Hf O O O Hf O Hf Hf Hf O Hf O O O Sm O V O O O O O O Sm Sm O O V O Sm V V O O O O O", "tags": "110000110001111101010001101100011000100010010101110001001001010101101000212111222211222212122122111221111212222212121111211221222122111112122111111111111111111111111111", "positions_angstrom": [[9.664, 4.449, 15.045], [0.763, 1.176, 9.467], [7.84, 9.416, 5.852], [8.157, 5.403, 7.642], [1.144, 0.239, 6.099], [3.814, 4.537, 5.84], [6.659, 9.065, 10.697], [6.856, 0.892, 9.855], [5.002, 1.686, 6.375], [2.759, 5.348, 6.802], [5.724, 2.92, 5.629], [5.602, 1.387, 12.665], [4.391, 10.394, 9.872], [4.759, 2.493, 11.84], [5.081, 5.682, 10.252], [5.249, 6.519, 12.804], [7.448, 3.324, 9.15], [8.725, 5.115, 11.476], [1.737, 1.59, 8.221], [0.336, 2.391, 10.453], [8.158, 5.497, 6.014], [0.932, 2.723, 5.901], [3.029, 6.828, 6.221], [9.211, 5.115, 9.938], [9.911, 7.978, 11.879], [9.995, 9.21, 8.905], [9.812, 8.527, 10.352], [7.289, 0.816, 16.106], [6.322, 9.556, 6.419], [4.019, 7.942, 6.837], [8.679, 4.283, 8.692], [4.782, 4.017, 12.428], [9.155, 3.689, 12.069], [1.177, 5.092, 6.701], [6.14, 9.698, 8.036], [0.122, 8.522, 5.856], [9.141, 8.98, 12.869], [4.744, 5.787, 8.699], [5.435, 4.437, 6.083], [9.903, 0.354, 8.954], [5.541, 5.3, 11.76], [5.652, 0.36, 5.758], [0.051, 3.935, 6.479], [7.136, 5.146, 11.686], [9.838, 3.474, 7.874], [5.266, 2.849, 10.336], [8.956, 8.503, 7.892], [1.709, 0.154, 10.335], [10.281, 2.51, 12.0], [6.253, 2.272, 9.236], [4.578, 7.365, 8.273], [5.369, 8.294, 6.005], [9.338, 4.465, 5.525], [3.213, 0.292, 10.907], [8.583, 6.984, 5.614], [2.973, 9.179, 6.746], [7.764, 6.893, 14.212], [1.333, 9.26, 6.703], [5.412, 1.902, 7.92], [3.36, 9.741, 12.162], [9.041, 8.372, 6.27], [3.312, 1.787, 11.547], [1.845, 1.586, 6.602], [9.42, 6.439, 12.087], [5.596, 4.886, 7.646], [0.57, 8.005, 16.937], [5.973, 9.967, 9.614], [3.397, 1.702, 6.192], [9.647, 1.129, 12.477], [3.217, 5.222, 8.385], [0.969, 8.95, 8.26], [6.674, 5.241, 5.385], [6.979, 8.052, 23.953], [1.581, 2.977, 19.932], [10.935, 6.313, 24.326], [6.934, 3.025, 19.978], [1.401, 7.865, 20.213], [9.643, 2.751, 20.726], [2.877, 9.809, 24.373], [5.682, 9.801, 24.322], [3.196, 4.554, 22.549], [10.976, 4.565, 22.363], [3.328, 8.258, 19.868], [1.604, 5.974, 19.957], [2.878, 6.304, 24.367], [8.452, 1.055, 22.562], [6.978, 1.052, 23.949], [8.124, 9.806, 24.379], [10.764, 4.528, 20.262], [0.483, 1.056, 22.366], [3.18, 8.151, 14.153], [10.928, 2.817, 24.317], [3.202, 1.054, 22.558], [10.134, 8.12, 19.225], [5.733, 8.046, 22.364], [8.454, 8.059, 22.568], [3.276, 9.652, 18.336], [4.51, 6.236, 20.803], [1.765, 10.189, 19.611], [5.725, 4.551, 22.357], [2.872, 2.808, 24.368], [9.744, 10.15, 20.715], [5.768, 1.151, 20.205], [7.575, 8.478, 18.891], [0.618, 1.191, 20.293], [0.484, 8.07, 22.373], [10.478, 9.522, 17.051], [8.448, 4.56, 22.556], [4.316, 6.303, 22.84], [8.119, 2.806, 24.368], [9.566, 6.309, 22.852], [1.728, 4.558, 23.946], [6.636, 8.553, 17.039], [5.731, 1.048, 22.362], [4.392, 0.911, 18.717], [5.681, 6.297, 24.318], [5.389, 7.895, 20.146], [9.554, 6.151, 20.759], [9.133, 9.884, 18.794], [9.223, 6.307, 15.565], [5.677, 2.804, 24.315], [6.293, 9.09, 13.367], [3.304, 1.681, 14.859], [1.734, 8.059, 23.956], [1.729, 1.058, 23.951], [9.279, 4.501, 18.73], [4.318, 9.805, 22.845], [8.124, 6.302, 24.377], [9.562, 2.809, 22.843], [5.047, 8.548, 18.16], [10.934, 9.817, 24.337], [4.312, 2.805, 22.838], [1.774, 3.996, 15.493], [4.497, 2.812, 20.687], [2.087, 1.677, 17.298], [8.715, 6.603, 18.959], [7.777, 6.82, 16.894], [6.974, 4.553, 23.945], [8.431, 2.577, 18.781], [9.57, 9.809, 22.857], [3.202, 8.057, 22.561], [5.708, 4.649, 20.178], [9.985, 1.268, 18.588], [6.864, 6.27, 19.77], [3.013, 10.018, 16.237], [9.778, 10.138, 14.779], [1.505, 10.168, 14.085], [6.214, 7.493, 13.908], [7.605, 2.145, 16.948], [4.859, 4.536, 18.474], [10.627, 7.78, 15.276], [0.908, 3.112, 13.046], [0.371, 1.662, 15.336], [1.966, 8.035, 17.731], [7.575, 10.653, 12.151], [3.399, 2.989, 18.624], [7.794, 0.788, 14.568], [7.508, 0.666, 19.294], [2.135, 0.984, 15.805], [5.539, 7.763, 15.44], [4.574, -0.189, 14.383], [0.524, 3.356, 14.76], [2.142, 8.883, 13.164], [1.009, 7.9, 12.268], [5.105, 9.818, 20.75], [5.842, 10.551, 16.209], [10.263, 6.586, 17.319], [8.128, 9.996, 16.736]]}, "notes_on_the_results": {"known_limit": "Where our DFT code holds a lanthanide's 4f shell in the core, it uses pslibrary's PAW files with an added f projector. That projector was set by agreement with VASP, so a repeat in VASP isn't wholly independent. "}, "run_times": ["melt and quench of 2 cells with the learned potential PET-MAD, 64 runs (168 atoms): 2,203 to 5,305 s each on 4 vCPUs (AMD EPYC, Intel Xeon).", "r²SCAN relaxation in our DFT code, 128 runs (168 atoms): 153 to 782 s each on 16 vCPUs (AMD EPYC, Intel Xeon).", "HSE06 single point in our DFT code, 4 runs (168 atoms): 536 to 917 s each on 16 vCPUs (AMD EPYC)."]}